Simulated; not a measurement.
{"molecule": "Hf(NMe2)(OH)", "what": "The cross section and rate for the ionisation of (dimethylamido)(hydroxo)hafnium by electrons, with its polarisability, in the gas", "formula": "C2H7HfNO", "ligands": {"NMe2": "dimethylamido", "OH": "hydroxo"}, "about": "Each species is calculated as one molecule in vacuum, in its lowest form found. Molecules are chosen to fill series, and some have never been made.", "series": ["The ions of M(NMe2)(OH), in the gas", "The ions of Hf(OH)X, in the gas", "The ions of Hf(NMe2)X, in the gas", "The ions of Hf(NMe2)ₙ(OH), in the gas", "The ions of Hf(NMe2)₂₋ₙ(OH)ₙ, in the gas", "The ions of Hf(NMe2)(OH)ₙ, in the gas"], "method": {"structure": "The lowest form found of the neutral, a singlet, from starts that the learned potential OrbMol-v2 proposed. It was relaxed in ωB97X-D3(BJ), in PySCF.", "cross_section": "The binary-encounter-Bethe (BEB) model of Kim and Rudd (Phys. Rev. A 50, 3954), a formula with no fitted constant, on the binding and kinetic energies of Hartree–Fock orbitals from PySCF 2.15.1. Those are in def2-TZVP. The level with the largest share (100%) of the orbital that ωB97X-D3(BJ)'s ion lacks is moved to ωB97M-V's vertical ionisation energy, as is any that lies above that, and the others keep Hartree–Fock's energies, which are often too deep. The rates depend strongly on those levels, so they're rougher than the peak. It's the total over all the ions that a collision gives, but leaves out excitation followed by autoionisation. Orbitals of like energies are listed together. Atoms beyond Ne have that basis uncontracted, and SBKJC core potentials, after Huo and Kim (Chem. Phys. Lett. 319, 576). Ionisation from those cores is left out.", "on_G₀W₀'s_levels": "The same sum, on ωB97X-D3(BJ)'s orbitals in that basis, with their binding energies from PySCF's G₀W₀ (density-fitted, by analytic continuation), and with no level moved. Each estimates a band of the photoelectron spectrum, without spin–orbit coupling, though beyond about 20 eV a real band often breaks up into satellites. Levels that DFT puts deeper than 40 eV only keep DFT's energies, and are marked so. A level's make-up is Löwdin's, in the free atoms' orbitals.", "dipole_and_polarisability": "ωB97M-V without its VV10 term, in PySCF, with all electrons in x2c-TZVPPall and diffuse functions. The polarisability is the electronic part alone, from the dipole in small static fields."}, "checks_against_measurements": ["On 1 measured peak cross section of a transition metal's compound, BEB on Hartree–Fock's levels is off by 0.30 Å² (2.0%), but that is too few to judge. BEB on G₀W₀'s levels is off by 9.7%.", "The rates, and the cross sections away from the peak, aren't checked.", "On 23 measured first photoelectron bands of transition metals' compounds (mostly closed shells), G₀W₀ is off by a mean of 0.25 eV (2.6%) and at most 0.7 eV, which passes the limit of 5% that was set beforehand. Their deeper levels aren't checked.", "On 16 measured polarisabilities (of hydrides, halides, three metallocenes and OsO4), ωB97M-V is off by a mean of 0.31 Å³ (3.6%), which passes the limit of 6% that was set beforehand, as do its trends. It had no case like this one, so this counts as unchecked."], "vertical_ionisation_energy_eV": {"ωB97M-V": 6.49, "PBE0-D3(BJ)": 6.24, "r²SCAN-D4": 6.07, "B2GP-PLYP-D3(BJ)": 6.33, "CCSD(T)": 6.52}, "Hartree–Fock_orbitals_[binding_eV,kinetic_eV,electrons]": [[6.2, 15.8, 2, "moved to the ionisation energy"], [9.7, 38.9, 2], [12.6, 43.4, 2], [13.8, 55.3, 4], [14.2, 34.1, 2], [15.0, 27.6, 2], [16.5, 34.7, 2], [17.0, 26.1, 2], [17.2, 31.9, 2], [18.6, 51.0, 2], [22.7, 40.2, 2], [26.1, 36.8, 2], [32.1, 47.5, 2], [34.9, 74.0, 2], [45.1, 43.5, 6], [81.8, 33.2, 2], [306.3, 436.0, 4], [422.7, 601.9, 2], [559.0, 794.4, 2]], "BEB_cross_section_Å²": {"8 eV": 0.865, "10 eV": 1.94, "12 eV": 2.99, "15 eV": 4.48, "20 eV": 7.32, "30 eV": 11.3, "50 eV": 14.2, "70 eV": 14.7, "100 eV": 14.2, "200 eV": 11.2, "500 eV": 6.57, "1000 eV": 3.99}, "its_peak": {"eV": 70, "Å²": 14.7}, "BEB_rate_coefficient_for_Maxwellian_electrons_m³_per_s": {"kT = 2 eV": {"value": 2.1e-15, "with_the_methods'_highest_and_lowest_ionisation_energies": [2.1e-15, 2.9e-15]}, "kT = 3 eV": {"value": 9e-15, "with_the_methods'_highest_and_lowest_ionisation_energies": [8.9e-15, 1.1e-14]}, "kT = 5 eV": {"value": 3.5e-14, "with_the_methods'_highest_and_lowest_ionisation_energies": [3.5e-14, 4e-14]}, "kT = 10 eV": {"value": 1.3e-13, "with_the_methods'_highest_and_lowest_ionisation_energies": [1.3e-13, 1.4e-13]}}, "on_G₀W₀'s_levels": {"G₀W₀_levels_[binding_eV,kinetic_eV,electrons,make-up]": [[6.3, 17.3, 2, "65% Hf 6s, 29% Hf 5d"], [8.8, 39.9, 2, "64% N 2p"], [11.5, 47.0, 2, "39% N 2p"], [12.1, 55.0, 4, "80% O 2p"], [13.4, 34.2, 2, "52% C 2p, 32% H 1s"], [14.1, 28.2, 2, "59% C 2p, 38% H 1s"], [15.3, 36.7, 2, "46% C 2p, 28% N 2p"], [15.7, 26.4, 2, "52% C 2p, 25% H 1s"], [15.9, 34.1, 2, "42% C 2p, 23% H 1s"], [16.9, 49.7, 2, "54% O 2p"], [20.2, 41.2, 2, "32% H 1s, 22% C 2s"], [23.1, 38.0, 2, "47% C 2s, 31% H 1s"], [27.4, 48.1, 2, "41% N 2s, 27% C 2s"], [29.9, 74.8, 2, "71% O 2s"], [41.0, 43.4, 6, "97% Hf 5p", "DFT's"], [73.2, 33.7, 2, "98% Hf 5s", "DFT's"], [280.3, 435.5, 4, "99% C 1s", "DFT's"], [391.7, 601.4, 2, "100% N 1s", "DFT's"], [522.7, 793.8, 2, "100% O 1s", "DFT's"]], "BEB_cross_section_Å²": {"8 eV": 1.02, "10 eV": 2.25, "12 eV": 3.4, "15 eV": 5.35, "20 eV": 8.72, "30 eV": 13.1, "50 eV": 16.3, "70 eV": 16.7, "100 eV": 16.0, "200 eV": 12.5, "500 eV": 7.32, "1000 eV": 4.43}, "its_peak": {"eV": 67, "Å²": 16.7}, "BEB_rate_coefficient_for_Maxwellian_electrons_m³_per_s": {"kT = 2 eV": 2.5e-15, "kT = 3 eV": 1.1e-14, "kT = 5 eV": 4.1e-14, "kT = 10 eV": 1.5e-13}, "agreement": "Its first level, at 6.27 eV, is 3% below ωB97M-V's vertical ionisation energy. Its peak is 14% above that on Hartree–Fock's levels, and its rate at kT = 3 eV is 18% above theirs."}, "in_ωB97M-V": {"dipole_moment_D": 1.87, "mean_polarisability_Å³": 17.0}, "atoms_in_ωB97X-D3(BJ)_Å": "Hf 0.000 0.000 0.000; C 2.368 0.073 -1.627; N 1.757 0.806 -0.526; C 2.551 1.929 -0.083; H 3.344 -0.343 -1.346; H 2.498 0.707 -2.513; H 1.737 -0.776 -1.934; H 3.535 1.603 0.281; H 2.043 2.448 0.733; H 2.716 2.650 -0.895; O -1.307 0.449 1.322; H -1.641 1.000 2.025", "run_times": ["ωB97X-D3(BJ) relaxations of a neutral species, with its vibrations, and its single points in four functionals and with spin–orbit coupling, and its ions at that structure, its Hartree–Fock orbitals and its dipole in small fields, in PySCF (12 atoms): 1,062 s on 8 vCPUs (AMD EPYC).", "ωB97X-D3(BJ) single points of a neutral and its cation, with the neutral's Hartree–Fock orbitals and G0W0 levels, in PySCF (12 atoms): 30 s on 4 vCPUs (AMD EPYC)."]}